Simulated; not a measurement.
{"step": "CH3CH2OH* → CH3CH2O* + H*", "covered_by": "CO*, 8 in the cell, or 7.8 a nm²", "face": "Ir(111)", "about": "Part of a network of reactions for the thermal atomic layer deposition of Ir on itself. The slab was cut from the crystal at rev-vdW-DF2's lattice (a = 3.859 Å), and is 11.1 Å thick, with its lowest 67% of atoms held. In rev-vdW-DF2's tests of this slab with Cl, CO and an adatom, a finer k-mesh than the energies' moved an energy of adsorption by up to 0.02 eV (1.0%), a wider cell (where the site was the same) by 0.05 eV (2.3%), and more held layers by 0.06 eV (2.9%), where the percentages are of those energies' mean size.", "method": "Plane-wave PAW DFT in our DFT code. rev-vdW-DF2 made the structures and vibrations, from starts that learned potentials proposed, and r²SCAN+rVV10, optB88-vdW and RPBE are single points on those structures. optB88-vdW is close kin to rev-vdW-DF2, so their agreement shows little. RPBE has no dispersion, so it binds large fragments too weakly, to the slab and to each other. A star marks what is adsorbed. Energies are electronic, with no zero-point energy unless they say so. PET-MAD ran with D3 dispersion. The slab is Ir96, with its lowest 64 atoms held, in a cell of 1.03 nm² by 30 Å, with a dipole correction. Its k-mesh is 2×2 shifted for structures and 3×3 shifted for energies, which are extrapolated from a Gaussian smearing of 0.2 eV. Each energy had a search for lower electronic states. rev-vdW-DF2's also tested for a magnet, and the other methods have spin only where it found one. In a bond or a structure the slab's atoms are marked (s) and the layer's (l), and z is from the slab's highest atom under the layer alone. Atoms count as bonded within 1.22 times the sum of their covalent radii plus 0.1 Å, and hollows of different stacking aren't told apart. Wavenumbers are with the slab held still, so by the reduced mass the stretch of a bond to one of its atoms is too low, by up to about half where that atom is much the lighter. The layer is held still too, so the stretch of a heavy atom's bond to one of its light atoms can be several times too low. The layer's copies are spectators, and whatever the equation names is added to them. Every structure has that same count, which stay whole on the slab but are arranged anew, and its energy is taken against the layer alone, as its own search arranged it, which needn't be the lowest way. What is added can squeeze the spectators into the rest of a small cell, which can cost more than on a wide face at this coverage. Only a metal atom that is added, bare or in a complex, may bond to spectators, and not if one of its ligands is their like. Any other bond to one counts as another species, and so as another step. Whether such a layer would form, or last at a process's temperature, isn't tested here. Each reactant and product is at its lowest found, in a cell of its own with the whole layer.", "the_layer_alone_in_rev-vdW-DF2": {"copies_by_their_bonds": {"C to 1 Ir": 8}}, "search": "The learned potential PET-MAD began 18 scans and 40 guesses with the bonds half made, tried tops in 64 further arrangements of the spectators, and refined the lowest. DFT tried 3 of its lowest paths, and a lower one may exist. Moves between sites, of the spectators too, are taken to be faster than the step.", "known_errors": ["Against 15 barriers of small molecules on Ru, Rh, Ir and NiAl, derived from measurements (three are those of functionals that match molecular beams, one of them RPBE), the mean absolute error was 0.41 eV (46% of the mean size) in rev-vdW-DF2, 0.50 (55%) in r²SCAN+rVV10, 0.35 (39%) in optB88-vdW and 0.16 (18%) in RPBE. On average rev-vdW-DF2 put the 7 from the gas 0.56 eV (77%) too low, the 5 splittings on the surface 0.29 eV (31%) too low and the 3 recombinations 0.28 eV (22%) too high. In rev-vdW-DF2, 29 differences between them of over 0.2 eV (0.87 on average) were 58% off, and 86% had the right sign. So rev-vdW-DF2 missed our pass mark (0.2 eV and 25%, with differences under 50% off and 85% right in sign). RPBE met it. Trends between faces are barely tested. No measured case had a halogen, a precursor or a large ligand, or was on Mo or a silicide.", "That check is of clean faces. Among spectators only two values were checked, water's binding among O on Ru and CO's barrier to burning among O on Rh (with 0.44 of a layer, against the measured 0.5), and the mean absolute error was 0.18 eV (20% of the mean size) in rev-vdW-DF2, 0.33 (37%) in r²SCAN+rVV10, 0.18 (21%) in optB88-vdW and 0.27 (30%) in RPBE. These are too few for a pass.", "A lower arrangement may exist. A fragment that is no step's reactant has seldom had such a start.", "Of 161 random states and tops on covered faces, a search twice as long from another seed found one lower by over 0.1 eV for 29 (18%), by 1.12 eV at most, and only a higher one for 25. It found one for 1 of the 2 that had none.", "In 14 random cases with no spin in the narrower cells, VASP's r²SCAN+rVV10 gave the saddles' heights over their two ends within 0.008 eV of this program's on average (1.0% of their mean size), and 0.04 eV at worst."], "outcome": "The top is a saddle that was converged on DFT's forces, with a negative curvature along its mode. DFT relaxations from its two sides gave the structures before and after it. Those could stop at 0.05 eV/Å, so either may be a shelf and no true minimum.", "top_above_the_reactants_eV": {"covered": {"rev-vdW-DF2": 0.74, "r²SCAN+rVV10": 0.8, "optB88-vdW": 0.8, "RPBE": 0.94, "range": "0.20 eV, 24% of their mean size (0.06 eV without RPBE)"}, "clean": {"rev-vdW-DF2": 0.71, "r²SCAN+rVV10": 0.77, "optB88-vdW": 0.75, "RPBE": 0.74}}, "top_above_the_free_molecule_eV": {"covered": {"rev-vdW-DF2": 0.19, "r²SCAN+rVV10": 0.0, "optB88-vdW": 0.17, "RPBE": 1.6, "range": "1.60 eV, 327% of their mean size (0.19 eV without RPBE)", "signs": "too near zero to tell"}, "clean": {"rev-vdW-DF2": -0.08, "r²SCAN+rVV10": -0.23, "optB88-vdW": -0.08, "RPBE": 0.78}}, "top_above_the_products_eV": {"covered": {"rev-vdW-DF2": 0.56, "r²SCAN+rVV10": 0.64, "optB88-vdW": 0.59, "RPBE": 0.5, "range": "0.14 eV, 24% of their mean size (0.08 eV without RPBE)"}, "clean": {"rev-vdW-DF2": 0.61, "r²SCAN+rVV10": 0.75, "optB88-vdW": 0.64, "RPBE": 0.44}}, "reaction_energy_eV": {"covered": {"rev-vdW-DF2": 0.19, "r²SCAN+rVV10": 0.16, "optB88-vdW": 0.21, "RPBE": 0.44, "range": "0.28 eV, 112% of their mean size (0.05 eV without RPBE)", "signs": "agree"}, "clean": {"rev-vdW-DF2": 0.1, "r²SCAN+rVV10": 0.02, "optB88-vdW": 0.11, "RPBE": 0.3}}, "rise_of_the_top_from_the_clean_face_eV": {"rev-vdW-DF2": 0.27, "r²SCAN+rVV10": 0.22, "optB88-vdW": 0.25, "RPBE": 0.82, "range": "0.60 eV, 154% of their mean size (0.05 eV without RPBE)", "signs": "agree"}, "rates": {"about": "By transition-state theory, at kT/h over the highest in free energy of the top and the two sides, with no tunnelling, diffusion or count of equivalent paths. Where two fragments meet, a constant is per site, and is to be multiplied by both coverages. The adsorbate's atoms vibrate harmonically on a rigid slab, with imaginary modes and those under 50 cm⁻¹ raised to that, which understates the entropy of what is loosely bound. They leave out the layer's own vibrations and the entropy of its arrangements.", "°C": [200, 300, 400], "forward": {"rev-vdW-DF2_zero_point_change_to_the_top_eV": -0.21, "rev-vdW-DF2_prefactor_over_the_top_at_300_°C_per_s": "2.3e+12", "log10_rate_constant_per_s": {"rev-vdW-DF2": [6.6, 7.7, 8.4], "r²SCAN+rVV10": [6.0, 7.1, 7.9], "optB88-vdW": [6.0, 7.1, 7.9], "RPBE": [4.5, 5.9, 6.9], "range": [2.1, 1.8, 1.5], "range_without_RPBE": [0.6, 0.6, 0.5]}}, "backward": {"rev-vdW-DF2_zero_point_change_to_the_top_eV": -0.07, "rev-vdW-DF2_prefactor_over_the_top_at_300_°C_per_s": "1.2e+13", "log10_rate_constant_per_s": {"rev-vdW-DF2": [7.8, 8.8, 9.5], "r²SCAN+rVV10": [6.9, 8.0, 8.8], "optB88-vdW": [7.4, 8.4, 9.2], "RPBE": [8.4, 9.3, 9.9], "range": [1.5, 1.3, 1.1], "range_without_RPBE": [0.9, 0.8, 0.7]}}, "from_the_gas": {"about": "Of an ideal gas that is trapped at every collision, and then either leaves or takes this step, on 15 sites a nm². It assumes a free way to where the path begins, which may be a ready hole in the layer, so the real chance may be orders of magnitude lower.", "collisions_per_site_and_s_at_10_Pa": [12000.0, 11000.0, 10000.0], "log10_chance_per_collision_if_the_way_in_is_free": {"rev-vdW-DF2": [-5.4, -5.2, -5.0], "r²SCAN+rVV10": [-3.4, -3.5, -3.6], "optB88-vdW": [-5.2, -5.0, -4.9], "RPBE": [-20.4, -17.6, -15.6], "range": [17.0, 14.1, 12.0], "range_without_RPBE": [2.0, 1.7, 1.4]}}}, "in_rev-vdW-DF2": {"apart": {"CH3CH2OH*": "O to 1 Ir", "CH3CH2O*": "O to 1 Ir", "H*": "H to 1 Ir"}, "along_the_path": {"before": {"eV_against_the_top_on_the_structures_mesh": -0.72, "parting_O8–H9_Å": 0.98, "bonded": "O to 1 Ir"}, "top": {"eV_against_the_top_on_the_structures_mesh": 0.0, "parting_O8–H9_Å": 1.46, "bonded": "O to 1 Ir; H to 1 Ir"}, "after": {"eV_against_the_top_on_the_structures_mesh": -0.4, "parting_O8–H9_Å": 2.56, "bonded": "O to 1 Ir; H to 1 Ir"}}, "at_the_top": {"bonds_to_the_slab_Å": {"O8–Ir(s)": [2.12], "H9–Ir(s)": [1.73]}, "own_bonds_Å": {"C1–H2": 1.1, "C1–H3": 1.1, "C1–H4": 1.1, "C1–C5": 1.51, "C5–H6": 1.14, "C5–H7": 1.1, "C5–O8": 1.42}, "bader_charge_e": -0.14, "bader_charges_e": {"C1": 0.03, "H2": 0.02, "H3": 0.03, "H4": 0.03, "C5": 0.49, "H6": -0.02, "H7": 0.02, "O8": -0.93, "H9": 0.2}, "work_function_eV": {"the_layer_alone": 6.23, "with_it": 5.87}, "wavenumbers_cm-1": "890i 69 89 195 229 240 254 338 527 801 836 885 991 1074 1111 1196 1225 1293 1353 1386 1424 1439 2511 2937 2952 3024 3029", "to_the_nearest_spectators_Å": ["H7–O(l) 2.56", "H7–O(l) 2.73", "H6–C(l) 2.88"], "structure_Å": "C1 0.00 0.00 3.94; H2 0.20 -1.08 3.87; H3 0.83 0.48 4.47; H4 -0.92 0.15 4.52; C5 -0.15 0.61 2.56; H6 0.80 0.45 1.97; H7 -0.30 1.70 2.60; O8 -1.22 -0.01 1.87; H9 -0.61 -1.19 1.28; Ir(s) -1.49 0.39 -0.19; Ir(s) -0.15 -1.94 -0.21; O(l) -2.60 2.79 2.95; O(l) 2.01 3.11 2.93; C(l) 3.66 0.11 1.81"}}, "notes": ["In RPBE the reactant lies above the free molecule at this structure, so barriers and rates from that state mean little there."], "doubts": ["The barrier to getting through the layer from the gas has no estimate here, and may be what limits this step."], "run_times": ["a search for a fragment's layers with the learned potential PET-MAD (136 atoms): 3,047 s on 16 vCPUs (AMD EPYC).", "anneals by molecular dynamics, and relaxations with a learned potential, and not DFT (112 atoms): 83 s on one shared H100.", "relaxations with a learned potential, and not DFT (112 atoms): 2 s on one shared H100.", "rev-vdW-DF2 relaxation of a slab in our DFT code, 5 runs (112 atoms): 79 to 102 s each on 16 vCPUs (AMD EPYC).", "rev-vdW-DF2 single point on a slab in our DFT code, with a search for lower electronic states, 4 runs (112 to 121 atoms): 76 to 1,524 s each on 16 vCPUs (AMD EPYC, Intel Xeon).", "a search for a fragment's poses with the learned potential PET-MAD (105 atoms): 680 s on 16 vCPUs (AMD EPYC).", "a search for a step's saddles with the learned potential PET-MAD, 2 runs (105 to 121 atoms): 689 to 1,470 s each on 16 vCPUs (AMD EPYC, Intel Xeon).", "a search for a fragment's poses among spectators with the learned potential PET-MAD (121 atoms): 579 s on 16 vCPUs (Intel Xeon).", "rev-vdW-DF2 search for a saddle and its ends in our DFT code, with the learned potential PET-MAD choosing the steps (121 atoms): 2,463 s on 16 vCPUs (Intel Xeon).", "r²SCAN+rVV10 single point on a slab in our DFT code, with a search for lower electronic states, 2 runs (112 to 121 atoms): 306 to 599 s each on 16 vCPUs (AMD EPYC, Intel Xeon).", "optB88-vdW single point on a slab in our DFT code, with a search for lower electronic states, 2 runs (112 to 121 atoms): 84 to 125 s each on 16 vCPUs (AMD EPYC, Intel Xeon).", "RPBE single point on a slab in our DFT code, with a search for lower electronic states, 2 runs (112 to 121 atoms): 60 to 69 s each on 16 vCPUs (AMD EPYC).", "rev-vdW-DF2 force constants of an adsorbate by finite differences in our DFT code, 2 runs (121 atoms): 1,134 to 1,317 s each on 16 vCPUs (Intel Xeon)."]}